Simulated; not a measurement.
{"formula": "Zr3Si2", "space_group": "P4/mbm", "property": "Bader charges", "method": {"name": "r²SCAN, with Bader's analysis of the density", "program": "our DFT code", "known_error": "In our tests on over 100 crystals, our DFT code's and VASP's mean charges of an element differed by 0.01 e in the median, and by about 0.3 e at most, in perchlorates, where our DFT code's match a calculation with all the electrons."}, "notes": ["Sites are numbered by element in the order of the structure's list, and are given only where an element's atoms differ by 0.05 e or more.", "A Bader charge is not an oxidation state: in a salt it's usually smaller, and in an alloy it also counts how the atoms share the space.", "Our own script averages the atoms' charges, and gives any maximum of the density on a bond between two like atoms of a non-metal or metalloid to those atoms.", "Electrons between the atoms, as in an electride, count as an atom's unless the density has a maximum there."], "structure": {"cell": {"a": 7.106, "c": 3.707}, "sites": [["Zr", "2a", 0, 0, 0], ["Zr", "4h", 0.1739, 0.6739, 0.5], ["Si", "4g", 0.3781, 0.8781, 0]], "relaxed_in": "r²SCAN", "starting_structure": "a calculated one from the Materials Project"}, "values": {"mean_charges_e": {"Zr": 1.11, "Si": -1.67}, "charges_of_unlike_sites_e": {"Zr1": 0.93, "Zr2": 1.2}, "mean_basin_volumes_Å3": {"Zr": 16.5, "Si": 22.0}}, "ground_state": {"method": "r²SCAN", "program": "our DFT code", "energy_above_hull_meV_per_atom": 0, "magnetic_order": "none"}, "run_times": {"this_property": ["Our DFT code, r²SCAN single point with Bader charges (10 atoms, 450 k-points): 16 s on 4 vCPUs (AMD EPYC)."]}}